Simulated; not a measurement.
{"formula": "CsRu(SO4)2", "space_group": "C2/m", "property": "orbital make-up of the electronic states", "method": {"name": "r²SCAN, with Löwdin's projections of the states", "program": "our DFT code", "known_error": "In our tests on 61 crystals, our DFT code and VASP agreed within 0.05 eV on a centre and 1 point on a share nine times in ten, but another choice of orbitals often changes a share by 10 to 60% of itself, and typically moves a centre by 0.1 eV, or by 0.3 for an early metal's d and 0.7 for a metal's p."}, "notes": ["Our DFT code projects the states on free atoms' orbitals, made orthogonal by Löwdin's method, and our own script averages over energy, so counts and shares are approximate.", "A shell's centre is the mean energy of the middle 80% of its filled states, over all its element's atoms, and its marks are the means around their 10% and 90% points. Its count includes its share of the bonds, so a formally empty shell has one too.", "What a shell has below the lowest energy that is counted, as in the 2s bands of N, O and F, is left out, so its count can be short.", "Energies are from the valence-band top, and states are counted down to −12 eV, or −17 for Cs 5p. A shell may have gaps between its marks, so its centre is a mean and needn't be a level. Weight in a distant band can pull a mark far out, and the centre too.", "The shares of the highest filled and the lowest empty state are means over any states that are degenerate with them. Those within 0.3 eV can differ, since a flatter band nearby can outweigh that state.", "The rest of the states lies in shells that aren't named, such as most elements' outer s, or in no orbital, as between the atoms. Most metals' empty p shells aren't projected on, so their neighbours' counts and shares take in part of that weight.", "The empty d shell of Cs isn't projected on, so the other atoms' shares take in part of that weight.", "These states are calculated without spin–orbit coupling, which would split Cs 5p.", "The remaining notes are on the crystal's structure and ground state.", "r²SCAN can choose the wrong magnetic order, or give one to a crystal that really has none."], "caution": "The crystal's structure or ground state is in some doubt; see the notes after the results.", "values": {"filled_shells": {"Cs 5p": {"electrons_per_atom": 6.0, "centre_eV": -7.5, "lower_mark_eV": -8.0, "upper_mark_eV": -6.3}, "Ru 4d": {"electrons_per_atom": 6.2, "centre_eV": -2.3, "lower_mark_eV": -7.9, "upper_mark_eV": -0.3}, "S 3p": {"electrons_per_atom": 1.2, "centre_eV": -8.25, "lower_mark_eV": -9.3, "upper_mark_eV": -4.9}, "O 2p": {"electrons_per_atom": 4.9, "centre_eV": -5.09, "lower_mark_eV": -9.2, "upper_mark_eV": -2.6}}, "shares_within_0.3_eV_of_the_valence_band_top_percent": {"Ru 4d": 72, "O 2p": 25, "S 3p": 1, "the rest": 2}, "shares_within_0.3_eV_of_the_conduction_band_bottom_percent": {"Ru 4d": 78, "O 2p": 19, "S 3p": 1, "the rest": 2}, "shares_of_the_highest_filled_state_percent": {"Ru 4d": 68, "O 2p": 30, "the rest": 2}, "shares_of_the_lowest_empty_state_percent": {"Ru 4d": 78, "O 2p": 18, "S 3p": 1, "the rest": 2}}, "structure": {"cell": {"a": 8.177, "b": 5.218, "c": 8.652, "beta": 96.27}, "sites": [["Cs", "2a", 0, 0, 0], ["Ru", "2c", 0, 0, 0.5], ["S", "4i", 0.38, 0, 0.6783], ["O", "4i", 0.2536, 0, 0.5442], ["O", "4i", 0.3205, 0, 0.8299], ["O", "8j", 0.0098, 0.2696, 0.3318]], "relaxed_in": "r²SCAN", "starting_structure": "a calculated one from the Open Quantum Materials Database"}, "ground_state": {"method": "r²SCAN", "program": "our DFT code", "energy_above_hull_meV_per_atom": 0, "magnetic_order": "antiferromagnetic"}, "notes_on_the_results": {"notes": ["The highest energy at which Cs 5p holds most of the states is −6.85 eV, and the next band begins 0.25 eV above that.", "The remaining notes are on the crystal's structure and ground state.", "Without a U, the gap in r²SCAN of a compound with moments on an open d shell can be several times too narrow.", "The ground state leaves out spin–orbit coupling, which is strong on Ru, and can change or remove the moments, and with them the order and any gap."]}, "run_times": {"this_property": ["Our DFT code, r²SCAN single point with density of states (24 atoms, 96 k-points, 588-point k-mesh for the density of states, spin-polarised): 2.0 min on 16 vCPUs (Intel Xeon)."]}}